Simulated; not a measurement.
{"formula": "Sc7Rh2Te2", "space_group": "Imm2", "property": "relaxed structure and formation energy", "method": {"name": "r²SCAN", "program": "dft", "known_error": "On alloys and other crystals with few anions or none in our tests, it missed measured formation enthalpies by 0.05 eV per atom and volumes by 1.5% on average. Its competing phases and elements may have used one too. Put on one zero, their energies agreed within 0.13 meV per atom in nine of ten, but about one magnetic run in fifty ended in another state."}, "notes": ["A learned potential took the relaxation's first steps, and DFT finished it. No distortion of lower symmetry was looked for, except any that an order of spins or orbitals brings, so the crystal may be unstable against one.", "The values with spin–orbit coupling rest on a further run, with no atom moved. All the others leave it out.", "The hull is built from a list of measured and predicted phases of these elements, in the same method. Most of those were relaxed by a learned potential and then loosely by DFT, which in a few left the potential's cell as it was.", "In our tests the cohesive energies of 22 transition metals missed by 0.4 eV per atom on average, and a compound carries its elements' errors in proportion.", "The states at the Fermi level are averaged over about 0.1 eV.", "A label such as Sc1 counts that element's sites, in the structure's order.", "The formation energy is relative to hcp Sc (ferromagnetic in r²SCAN, unlike the real metal; the moments lower that metal by about 40 meV per Sc atom), fcc Rh and trigonal Te.", "Our list of phases has no other structure of this formula, so none was compared."], "values": {"formation_energy_eV_per_atom": -0.903, "energy_above_hull_meV_per_atom": 4, "cohesive_energy_eV_per_atom": 4.87, "band_gap_eV": 0.0, "states_at_fermi_level_per_eV_per_atom": 0.74, "unenhanced_sommerfeld_coefficient_mJ_per_K2_per_mol_of_atoms": 1.74, "density_g_per_cm3": 5.31, "volume_Å3_per_atom": 22.04, "magnetic_order": "none", "formation_energy_with_spin_orbit_eV_per_atom": -0.899, "band_gap_with_spin_orbit_eV": 0.0, "states_at_fermi_level_with_spin_orbit_per_eV_per_atom": 0.74, "dimensions_of_bonding": 3, "is_polar": true, "nearest_neighbours_Å": {"Sc–Rh": 2.64, "Sc–Te": 2.94}, "neighbours": {"Sc1": "3 Te (2 at 2.99 and 1 at 3.00 Å), 10 Sc (4 at 3.47, 4 at 3.52 and 2 at 3.73 Å) and 2 Rh at 3.50 Å", "Sc2": "2 Rh at 2.68 Å, 3 Te (1 at 2.94 and 2 at 3.00 Å) and 8 Sc at 3.24 to 3.73 Å", "Sc3": "3 Rh (2 at 2.64 and 1 at 2.98 Å), 1 Te at 2.94 Å and 8 Sc at 3.24 to 3.47 Å", "Sc4": "3 Rh (2 at 2.74 and 1 at 3.39 Å), 2 Te at 2.98 Å and 10 Sc at 3.27 to 3.73 Å", "Rh": "9 Sc (7 at 2.64 to 2.98 and 2 at 3.39 to 3.50 Å)", "Te1": "7 Sc (2 at 2.94, 4 at 2.98 and 1 at 3.00 Å)", "Te2": "8 Sc (2 at 2.94, 2 at 2.99 and 4 at 3.00 Å)"}, "shortest_distances_of_other_pairs_Å": {"Rh–Rh": 3.73}, "lowest_mixture_of_other_formulas": [{"formula": "Sc4RhTe", "space_group": "Pnma", "share_of_atoms": 0.818, "formation_energy_eV_per_atom": -0.84, "structure_is_from": "Alexandria"}, {"formula": "ScRh", "space_group": "Pm-3m", "share_of_atoms": 0.091, "formation_energy_eV_per_atom": -1.075, "structure_is_from": "the Materials Project"}, {"formula": "ScTe", "space_group": "P6_3/mmc", "share_of_atoms": 0.091, "formation_energy_eV_per_atom": -1.342, "structure_is_from": "the Materials Project"}], "energy_above_that_mixture_meV_per_atom": 4}, "structure": {"cell": {"a": 3.734, "b": 14.591, "c": 8.899}, "sites": [["Sc", "2a", 0, 0, 0], ["Sc", "4d", 0, 0.132, 0.414], ["Sc", "4d", 0, 0.3154, 0.629], ["Sc", "4d", 0, 0.3534, 0.2667], ["Rh", "4d", 0, 0.2366, 0.9375], ["Te", "2a", 0, 0, 0.6633], ["Te", "2b", 0, 0.5, 0.7628]], "relaxed_in": "r²SCAN", "before_relaxation": {"source": "a calculated one from the Alexandria database", "space_group": "Imm2", "cell": {"a": 3.742, "b": 14.692, "c": 8.855}, "sites": [["Sc", "2a", 0, 0, 0], ["Sc", "4d", 0, 0.1315, 0.4153], ["Sc", "4d", 0, 0.3171, 0.6292], ["Sc", "4d", 0, 0.352, 0.2631], ["Rh", "4d", 0, 0.2369, 0.9358], ["Te", "2a", 0, 0, 0.6646], ["Te", "2b", 0, 0.5, 0.764]]}}, "notes_on_the_results": {"notes": ["Through its 1 to 3 Te, each Sc shares a face with 0 to 1 Sc, edges with 0 to 2 Sc, and corners with 7 to 16 Sc (Sc–Te–Sc 66 to 144°). That count leaves out Rh.", "The relaxed crystal is itself among the listed phases, one from Alexandria.", "No lower state came from starting with parallel or opposed spins. The relaxation ended with a net 0.12 μB in its cell of 11 atoms, which counts as only a trace, so the final run had no spin."]}, "run_times": {"relaxation_and_ground_state": ["The learned potential PET-MAD, first guess at the structure, which DFT may not use (11 atoms): 13 s on 4 vCPUs (AMD EPYC).", "r²SCAN single point, 4 runs (11 atoms): from 22 s (216 k-points, light settings) to 41 s (40 k-points, spin-polarised) on 4 vCPUs (AMD EPYC), summing to 2.1 min.", "r²SCAN single point, 7 runs: from 18 s (11 atoms, 432 k-points) to 1.9 min (22 atoms, 192 k-points, spin-polarised, light settings) on 16 vCPUs (AMD EPYC), summing to 5.2 min.", "r²SCAN relaxation, 2 runs (11 atoms, 192 k-points, spin-polarised, 5 steps): 43 to 47 s each on 16 vCPUs (AMD EPYC).", "r²SCAN single point with band energies (11 atoms, 216 k-points, bands at 166 k-points): 22 s on 16 vCPUs (AMD EPYC).", "r²SCAN single point with density of states (11 atoms, 96 k-points, 768-point k-mesh for the density of states): 19 s on 16 vCPUs (AMD EPYC).", "r²SCAN+SOC single point with density of states (11 atoms, 96 k-points, 768-point k-mesh for the density of states): 83 s on 16 vCPUs (AMD EPYC).", "Together these used 2.5 vCPU-hours."]}}